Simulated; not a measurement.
{"series": "Adatoms on monolayer WS₂ under 2% biaxial tension", "what_changes": "what is put in", "about": "These values are gathered from the members' own records, and the series may have further members that aren't given here. A pair of members is compared in the methods that have both. The methods disagree on it if two put it in opposite orders, each by more than any stated margin, and it's otherwise too close to tell if one is within that margin. Signs are counted likewise. A percentage is null where the mean size is within the margin. Agreement between methods doesn't show that they're right.", "quantities": [{"quantity": "the neutral defect's formation energy, with every element from its own phase, in eV", "methods_and_checks": ["Plane-wave DFT, of single defects or pairs in free-standing monolayers, in cells of 72 to 252 sites at Γ, with no spin–orbit coupling. Each charge's lowest shape and spin was searched for, and charged cells are corrected to a lone defect. HSE06, r²SCAN+rVV10 and rev-vdW-DF2 are relaxed on their own lattices. The screened hybrid, whose exact exchange follows the sheet's screening, is a single point on HSE06's structure. X_Y is X on a site of Y, v a vacancy, ad an adatom and i an interstitial. The levels missed their lab check, by about 15% of the gap against 12 that were measured on substrates, and ordered those no better than chance. HSE06's type of doping was right in 24 of 26 cases. No formation energy was checked against a measurement."], "members": [{"member": "H_ad", "HSE06": 1.86, "r²SCAN+rVV10": 1.82, "rev-vdW-DF2": 1.84}, {"member": "C_ad", "note": "At the charge 0 the same atoms were 2.4 eV lower as another defect, in HSE06, which isn't counted.", "HSE06": 5.81, "r²SCAN+rVV10": 5.63, "rev-vdW-DF2": 5.37}, {"member": "N_ad", "note": "At the charge 0 the same atoms were 1.4 eV lower as another defect, in HSE06, which isn't counted.", "HSE06": 4.06, "r²SCAN+rVV10": 3.69, "rev-vdW-DF2": 3.55}, {"member": "O_ad", "HSE06": -0.24, "r²SCAN+rVV10": -0.47, "rev-vdW-DF2": -0.47}, {"member": "F_ad", "HSE06": -0.21, "r²SCAN+rVV10": -0.48, "rev-vdW-DF2": -0.51}, {"member": "Na_ad", "note": "A carrier spreads over the cell, so this value depends on the cell's size. In r²SCAN+rVV10 it moves by +0.34 eV from Γ to the zone's boundary.", "HSE06": -0.15, "r²SCAN+rVV10": -0.41, "rev-vdW-DF2": -0.25}, {"member": "Al_ad", "note": "A carrier spreads over the cell, so this value depends on the cell's size. In r²SCAN+rVV10 it moves by +0.33 eV from Γ to the zone's boundary.", "HSE06": 2.19, "r²SCAN+rVV10": 2.21, "rev-vdW-DF2": 1.84}, {"member": "S_ad", "HSE06": 1.28, "r²SCAN+rVV10": 1.18, "rev-vdW-DF2": 1.16}, {"member": "Cl_ad", "HSE06": 0.79, "r²SCAN+rVV10": 0.48, "rev-vdW-DF2": 0.46}, {"member": "K_ad", "note": "A carrier spreads over the cell, so this value depends on the cell's size. In r²SCAN+rVV10 it moves by +0.35 eV from Γ to the zone's boundary.", "HSE06": -0.77, "r²SCAN+rVV10": -1.09, "rev-vdW-DF2": -0.88}, {"member": "Ti_ad", "note": "A carrier spreads over the cell, so this value depends on the cell's size. In r²SCAN+rVV10 it moves by +0.29 eV from Γ to the zone's boundary. At the charge 0 the same atoms were 0.5 eV lower as another defect, in HSE06, which isn't counted.", "HSE06": 2.58, "r²SCAN+rVV10": 2.79, "rev-vdW-DF2": 3.2}, {"member": "Ni_ad", "note": "Its reservoir is a metal that HSE06 suits poorly.", "HSE06": 1.64, "r²SCAN+rVV10": 1.78, "rev-vdW-DF2": 1.63}, {"member": "Cu_ad", "note": "A carrier spreads over the cell, so this value depends on the cell's size. In r²SCAN+rVV10 it moves by +0.11 eV from Γ to the zone's boundary.", "HSE06": 2.32, "r²SCAN+rVV10": 2.58, "rev-vdW-DF2": 2.43}, {"member": "Sb_ad", "note": "At the charge 0, r²SCAN+rVV10 has another shape or spin than HSE06, and rev-vdW-DF2 starts from that.", "HSE06": 2.47, "r²SCAN+rVV10": 2.56, "rev-vdW-DF2": 2.63}, {"member": "Hf_ad", "note": "A carrier spreads over the cell, so this value depends on the cell's size. In r²SCAN+rVV10 it moves by +0.23 eV from Γ to the zone's boundary.", "HSE06": 4.49, "r²SCAN+rVV10": 4.33, "rev-vdW-DF2": 4.38}, {"member": "W_ad", "note": "At the charge 0 the same atoms were 1.6 eV lower as another defect, in HSE06, which isn't counted.", "HSE06": 6.08, "r²SCAN+rVV10": 6.02, "rev-vdW-DF2": 5.73}, {"member": "Au_ad", "HSE06": 2.53, "r²SCAN+rVV10": 2.85, "rev-vdW-DF2": 2.53}, {"member": "Bi_ad", "note": "At the charge 0, r²SCAN+rVV10 has another shape or spin than HSE06, and rev-vdW-DF2 starts from that.", "HSE06": 2.26, "r²SCAN+rVV10": 2.27, "rev-vdW-DF2": 2.45}], "agreement": {"margin": 0.1, "all methods": {"on_each_member's_sign": {"agree": 18, "disagree": 0}, "on_each_pair's_order": {"agree": 141, "disagree": 0, "too_close_to_tell": 12}}, "r²SCAN+rVV10 against HSE06": {"on_each_member's_sign": {"agree": 18, "disagree": 0}, "on_each_pair's_order": {"agree": 144, "disagree": 0, "too_close_to_tell": 9}, "mean_difference": -0.0694, "mean_absolute_difference_as_percent_of_the_mean_size": 8.0, "mean_absolute_difference_in_changes_between_members_as_percent_of_their_mean_size": 11.0}, "rev-vdW-DF2 against HSE06": {"on_each_member's_sign": {"agree": 18, "disagree": 0}, "on_each_pair's_order": {"agree": 143, "disagree": 0, "too_close_to_tell": 10}, "mean_difference": -0.106, "mean_absolute_difference_as_percent_of_the_mean_size": 9.7, "mean_absolute_difference_in_changes_between_members_as_percent_of_their_mean_size": 13.5}}}, {"quantity": "the (+1/0) level, in eV above the middle of each method's own gap", "methods_and_checks": ["Plane-wave DFT, of single defects or pairs in free-standing monolayers, in cells of 72 to 252 sites at Γ, with no spin–orbit coupling. Each charge's lowest shape and spin was searched for, and charged cells are corrected to a lone defect. HSE06, r²SCAN+rVV10 and rev-vdW-DF2 are relaxed on their own lattices. The screened hybrid, whose exact exchange follows the sheet's screening, is a single point on HSE06's structure. X_Y is X on a site of Y, v a vacancy, ad an adatom and i an interstitial. The levels missed their lab check, by about 15% of the gap against 12 that were measured on substrates, and ordered those no better than chance. HSE06's type of doping was right in 24 of 26 cases. No formation energy was checked against a measurement."], "members": [{"member": "H_ad", "note": "HSE06's gap is 1.87 eV. At the charge +1 the same atoms were 0.2 eV lower as another defect, in r²SCAN+rVV10's rough search, which isn't counted.", "HSE06": 0.23, "screened hybrid": 0.19, "r²SCAN+rVV10": 0.15, "rev-vdW-DF2": 0.15}, {"member": "C_ad", "note": "HSE06's gap is 1.87 eV. At the charge +1 the same atoms were 1.4 eV lower as another defect, in r²SCAN+rVV10's rough search, which isn't counted. At the charge 0 the same atoms were 2.4 eV lower as another defect, in HSE06, which isn't counted.", "HSE06": -0.06, "screened hybrid": -0.02, "r²SCAN+rVV10": -0.07, "rev-vdW-DF2": -0.19}, {"member": "N_ad", "note": "HSE06's gap is 1.87 eV. At the charge +1 the same atoms were 0.9 eV lower as another defect, in r²SCAN+rVV10's rough search, which isn't counted. At the charge 0 the same atoms were 1.4 eV lower as another defect, in HSE06, which isn't counted.", "HSE06": -0.53, "screened hybrid": -0.56, "r²SCAN+rVV10": -0.56, "rev-vdW-DF2": -0.51}, {"member": "O_ad", "note": "No such level was found in or near the gap."}, {"member": "F_ad", "note": "HSE06's gap is 1.87 eV.", "HSE06": -0.31, "screened hybrid": -0.4, "r²SCAN+rVV10": -0.43, "rev-vdW-DF2": -0.5}, {"member": "Na_ad", "note": "HSE06's gap is 1.87 eV. A carrier spreads over the cell, so this is a shallow, band-like level whose depth is mostly set by the cell's size, above all in the screened hybrid. In r²SCAN+rVV10 it moves by +0.34 eV from Γ to the zone's boundary.", "HSE06": 0.49, "screened hybrid": 0.47, "r²SCAN+rVV10": 0.35, "rev-vdW-DF2": 0.36}, {"member": "Al_ad", "note": "HSE06's gap is 1.87 eV. A carrier spreads over the cell, so this is a shallow, band-like level whose depth is mostly set by the cell's size, above all in the screened hybrid. In r²SCAN+rVV10 it moves by +0.33 eV from Γ to the zone's boundary.", "HSE06": 0.43, "screened hybrid": 0.41, "r²SCAN+rVV10": 0.29, "rev-vdW-DF2": 0.31}, {"member": "S_ad", "note": "No such level was found in or near the gap."}, {"member": "Cl_ad", "note": "HSE06's gap is 1.87 eV.", "HSE06": -0.75, "screened hybrid": -0.78, "r²SCAN+rVV10": -0.78, "rev-vdW-DF2": -0.8}, {"member": "K_ad", "note": "HSE06's gap is 1.87 eV. A carrier spreads over the cell, so this is a shallow, band-like level whose depth is mostly set by the cell's size, above all in the screened hybrid. In r²SCAN+rVV10 it moves by +0.35 eV from Γ to the zone's boundary.", "HSE06": 0.5, "screened hybrid": 0.49, "r²SCAN+rVV10": 0.36, "rev-vdW-DF2": 0.37}, {"member": "Ti_ad", "note": "HSE06's gap is 1.87 eV. A carrier spreads over the cell, so this is a shallow, band-like level whose depth is mostly set by the cell's size, above all in the screened hybrid. In r²SCAN+rVV10 it moves by +0.28 eV from Γ to the zone's boundary. At the charge 0 the same atoms were 0.5 eV lower as another defect, in HSE06, which isn't counted.", "HSE06": 0.44, "screened hybrid": 0.44, "r²SCAN+rVV10": 0.31, "rev-vdW-DF2": 0.29}, {"member": "Ni_ad", "note": "HSE06's gap is 1.87 eV.", "HSE06": -0.23, "screened hybrid": -0.74, "r²SCAN+rVV10": -0.89, "rev-vdW-DF2": -0.96}, {"member": "Cu_ad", "note": "HSE06's gap is 1.87 eV. A carrier spreads over the cell, so this is a shallow, band-like level whose depth is mostly set by the cell's size, above all in the screened hybrid. In r²SCAN+rVV10 it moves by +0.12 eV from Γ to the zone's boundary.", "HSE06": 0.45, "screened hybrid": 0.42, "r²SCAN+rVV10": 0.3, "rev-vdW-DF2": 0.22}, {"member": "Sb_ad", "note": "HSE06's gap is 1.87 eV. At the charge 0, r²SCAN+rVV10 has another shape or spin than HSE06, and rev-vdW-DF2 starts from that.", "HSE06": -0.47, "screened hybrid": -0.42, "r²SCAN+rVV10": -0.39, "rev-vdW-DF2": -0.35}, {"member": "Hf_ad", "note": "HSE06's gap is 1.87 eV. A carrier spreads over the cell, so this is a shallow, band-like level whose depth is mostly set by the cell's size, above all in the screened hybrid. In r²SCAN+rVV10 it moves by +0.22 eV from Γ to the zone's boundary. At the charge +1 the same atoms were 0.8 eV lower as another defect, in r²SCAN+rVV10's rough search, which isn't counted.", "HSE06": 0.4, "screened hybrid": 0.39, "r²SCAN+rVV10": 0.26, "rev-vdW-DF2": 0.24}, {"member": "W_ad", "note": "HSE06's gap is 1.87 eV. At the charge +1 the same atoms were 1.4 eV lower as another defect, in HSE06, which isn't counted. At the charge 0 the same atoms were 1.6 eV lower as another defect, in HSE06, which isn't counted.", "HSE06": -0.52, "screened hybrid": -0.49, "r²SCAN+rVV10": -0.54, "rev-vdW-DF2": -0.56}, {"member": "Au_ad", "note": "HSE06's gap is 1.87 eV.", "HSE06": -0.49, "screened hybrid": -0.55, "r²SCAN+rVV10": -0.56, "rev-vdW-DF2": -0.56}, {"member": "Bi_ad", "note": "HSE06's gap is 1.87 eV. At the charge 0, r²SCAN+rVV10 has another shape or spin than HSE06, and rev-vdW-DF2 starts from that.", "HSE06": -0.45, "screened hybrid": -0.45, "r²SCAN+rVV10": -0.42, "rev-vdW-DF2": -0.36}], "agreement": {"margin": 0.1, "all methods": {"on_each_member's_sign": {"agree": 15, "disagree": 0, "too_close_to_tell": 1}, "on_each_pair's_order": {"agree": 81, "disagree": 8, "too_close_to_tell": 31}}, "screened hybrid against HSE06": {"on_each_member's_sign": {"agree": 15, "disagree": 0, "too_close_to_tell": 1}, "on_each_pair's_order": {"agree": 85, "disagree": 5, "too_close_to_tell": 30}, "mean_difference": -0.0456, "mean_absolute_difference_as_percent_of_the_mean_size": 14.4, "mean_absolute_difference_in_changes_between_members_as_percent_of_their_mean_size": 18.6}, "r²SCAN+rVV10 against HSE06": {"on_each_member's_sign": {"agree": 15, "disagree": 0, "too_close_to_tell": 1}, "on_each_pair's_order": {"agree": 86, "disagree": 6, "too_close_to_tell": 28}, "mean_difference": -0.109, "mean_absolute_difference_as_percent_of_the_mean_size": 29.2, "mean_absolute_difference_in_changes_between_members_as_percent_of_their_mean_size": 27.6}, "rev-vdW-DF2 against HSE06": {"on_each_member's_sign": {"agree": 15, "disagree": 0, "too_close_to_tell": 1}, "on_each_pair's_order": {"agree": 81, "disagree": 8, "too_close_to_tell": 31}, "mean_difference": -0.124, "mean_absolute_difference_as_percent_of_the_mean_size": 36.1, "mean_absolute_difference_in_changes_between_members_as_percent_of_their_mean_size": 33.9}}}, {"quantity": "the (0/-1) level, in eV above the middle of each method's own gap", "methods_and_checks": ["Plane-wave DFT, of single defects or pairs in free-standing monolayers, in cells of 72 to 252 sites at Γ, with no spin–orbit coupling. Each charge's lowest shape and spin was searched for, and charged cells are corrected to a lone defect. HSE06, r²SCAN+rVV10 and rev-vdW-DF2 are relaxed on their own lattices. The screened hybrid, whose exact exchange follows the sheet's screening, is a single point on HSE06's structure. X_Y is X on a site of Y, v a vacancy, ad an adatom and i an interstitial. The levels missed their lab check, by about 15% of the gap against 12 that were measured on substrates, and ordered those no better than chance. HSE06's type of doping was right in 24 of 26 cases. No formation energy was checked against a measurement."], "members": [{"member": "H_ad", "note": "HSE06's gap is 1.87 eV.", "HSE06": 1.03, "screened hybrid": 1.03, "r²SCAN+rVV10": 0.96, "rev-vdW-DF2": 0.82}, {"member": "C_ad", "note": "HSE06's gap is 1.87 eV. At the charge 0 the same atoms were 2.4 eV lower as another defect, in HSE06, which isn't counted. At the charge -1 the same atoms were 3.6 eV lower as another defect, in r²SCAN+rVV10, which isn't counted.", "HSE06": 0.64, "screened hybrid": 0.65}, {"member": "N_ad", "note": "HSE06's gap is 1.87 eV. At the charge 0 the same atoms were 1.4 eV lower as another defect, in HSE06, which isn't counted. At the charge -1 the same atoms were 0.2 eV lower as another defect, in r²SCAN+rVV10's rough search, which isn't counted.", "HSE06": 0.4, "screened hybrid": 0.41, "r²SCAN+rVV10": 0.34, "rev-vdW-DF2": 0.29}, {"member": "O_ad", "note": "No such level was found in or near the gap."}, {"member": "F_ad", "note": "HSE06's gap is 1.87 eV.", "HSE06": 0.25, "screened hybrid": 0.22, "r²SCAN+rVV10": 0.17, "rev-vdW-DF2": 0.07}, {"member": "Na_ad", "note": "No such level was found in or near the gap."}, {"member": "Al_ad", "note": "No such level was found in or near the gap."}, {"member": "S_ad", "note": "No such level was found in or near the gap."}, {"member": "Cl_ad", "note": "HSE06's gap is 1.87 eV.", "HSE06": 0.31, "screened hybrid": 0.28, "r²SCAN+rVV10": 0.22, "rev-vdW-DF2": 0.15}, {"member": "K_ad", "note": "No such level was found in or near the gap."}, {"member": "Ti_ad", "note": "No such level was found in or near the gap."}, {"member": "Ni_ad", "note": "No such level was found in or near the gap."}, {"member": "Cu_ad", "note": "No such level was found in or near the gap."}, {"member": "Sb_ad", "note": "No such level was found in or near the gap."}, {"member": "Hf_ad", "note": "No such level was found in or near the gap."}, {"member": "W_ad", "note": "HSE06's gap is 1.87 eV. At the charge 0 the same atoms were 1.6 eV lower as another defect, in HSE06, which isn't counted.", "HSE06": 0.88, "screened hybrid": 0.87, "r²SCAN+rVV10": 0.81, "rev-vdW-DF2": 0.82}, {"member": "Au_ad", "note": "HSE06's gap is 1.87 eV. At the charge -1 the carrier is lower when spread over the cell in HSE06, where a higher state that holds it is counted.", "HSE06": 1.24, "screened hybrid": 1.18, "r²SCAN+rVV10": 1.03, "rev-vdW-DF2": 0.81}, {"member": "Bi_ad", "note": "No such level was found in or near the gap."}], "agreement": {"margin": 0.1, "all methods": {"on_each_member's_sign": {"agree": 6, "disagree": 0, "too_close_to_tell": 1}, "on_each_pair's_order": {"agree": 16, "disagree": 0, "too_close_to_tell": 5}}, "screened hybrid against HSE06": {"on_each_member's_sign": {"agree": 7, "disagree": 0}, "on_each_pair's_order": {"agree": 19, "disagree": 0, "too_close_to_tell": 2}, "mean_difference": -0.0157, "mean_absolute_difference_as_percent_of_the_mean_size": 3.2, "mean_absolute_difference_in_changes_between_members_as_percent_of_their_mean_size": 6.5}, "r²SCAN+rVV10 against HSE06": {"on_each_member's_sign": {"agree": 6, "disagree": 0}, "on_each_pair's_order": {"agree": 12, "disagree": 0, "too_close_to_tell": 3}, "mean_difference": -0.0967, "mean_absolute_difference_as_percent_of_the_mean_size": 14.1, "mean_absolute_difference_in_changes_between_members_as_percent_of_their_mean_size": 10.8}, "rev-vdW-DF2 against HSE06": {"on_each_member's_sign": {"agree": 5, "disagree": 0, "too_close_to_tell": 1}, "on_each_pair's_order": {"agree": 10, "disagree": 0, "too_close_to_tell": 5}, "mean_difference": -0.192, "mean_absolute_difference_as_percent_of_the_mean_size": 28.0, "mean_absolute_difference_in_changes_between_members_as_percent_of_their_mean_size": 28.6}}}]}